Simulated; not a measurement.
{"formula": "K2BaFeO4", "space_group": "I-4", "property": "refractive index and optical absorption", "method": {"name": "r²SCAN+U by independent particles, moved to HSE06's gap, without excitons, local fields, phonons or spin–orbit coupling", "program": "dft", "known_error": "We have no test on magnets, and in our tests on 54 other crystals with direct gaps over 1.2 eV, it missed the refractive index measured below the gap by 3% on average."}, "notes": ["In a magnet one shift for all transitions is crude, and those within an ion's own shell, which colour many such crystals, are missing.", "The onsets share the error of HSE06's gap. In our tests on 44 magnetic insulators of 3d metals, HSE06 missed the measured gap, mostly an edge of absorption, by 0.7 eV on average, and was usually too wide.", "The remaining notes are on the crystal's structure and ground state.", "In our tests on oxides, the gap in r²SCAN with a U missed measured ones by 0.5 eV on average, and was about as often too wide as too narrow.", "r²SCAN+U can choose the wrong magnetic order, or give one to a crystal that really has none."], "caution": "Some of these results are doubtful; see the notes after them.", "values": {"refractive_index_at_long_wavelengths": 1.86, "electronic_permittivity": 3.47, "refractive_index_at_589_nm": 1.94, "refractive_index_at_589_nm_by_polarisation": {"across c": 2.02, "along c": 1.76}, "birefringence_at_long_wavelengths": 0.214, "birefringence_at_589_nm": 0.265, "abbe_number": 13, "onset_of_direct_absorption_at_1_per_μm_eV": 3.15, "onset_above_band_gap_eV": 0.06, "onset_of_direct_absorption_at_10_per_μm_eV": 3.26, "direct_absorption_at_589_nm_per_μm": 0, "efficiency_of_an_ideal_solar_cell_0.5_μm_thick_by_direct_absorption_percent": 3.1}, "structure": {"cell": {"a": 6.196, "c": 7.561}, "sites": [["K", "2a", 0, 0, 0], ["K", "2c", 0, 0.5, 0.25], ["Ba", "2b", 0, 0, 0.5], ["Fe", "2d", 0, 0.5, 0.75], ["O", "8g", 0.1897, 0.3035, 0.6679]], "relaxed_in": "r²SCAN+U (U = 2.5 eV on Fe)", "starting_structure": "a calculated one from the Alexandria database"}, "ground_state": {"method": "r²SCAN+U", "program": "dft", "energy_above_hull_meV_per_atom": 63, "magnetic_order": "antiferromagnetic"}, "notes_on_the_results": {"notes": ["Every transition is moved up by 1.23 eV, which makes the least direct gap 3.13 eV, as in HSE06. The band gap in HSE06 is 3.08 eV, and without phonons nothing is absorbed between the two.", "The transition across r²SCAN+U's least direct gap is forbidden or nearly so: its Kane energy 2|p|²/m is under 0.01 eV. The first transition at that point whose mean Kane energy is 1 eV or more lies 1.87 eV higher.", "Some polarisation reaches 1 per μm at 3.13 eV, and at 3.28 eV all of them do, a spread of 0.15 eV. By axis, it is first reached at 3.14 eV across c and 3.28 eV along c.", "Up to 10 eV, the mean ε₂, smoothed by 0.1 eV, has 6 peaks, of which the lowest in energy and the most prominent are 1.6 at 3.4 eV, 3.2 at 5.2 eV, 4.0 at 7.7 eV and 3.5 at 8.7 eV.", "Sunlight (AM1.5G) offers 1.4 mA/cm² above the band gap of 3.08 eV, of which a film 500 nm thick on a mirror, with no reflection at its front, absorbs 1.2. With only the radiative loss of a perfect absorber with that gap, a film's efficiency would be 3.1%.", "The order of its spins splits polarisations that the given structure makes alike, so the spread of the onsets is unsure, and the birefringence may owe something to that order."]}, "run_times": {"this_property": ["HSE06 single point with band energies (16 atoms, 32 k-points, bands at 5 k-points, spin-polarised): 62 s on 16 vCPUs (Intel Xeon).", "r²SCAN+U single point with independent-particle optics (16 atoms, 180 k-points, 146 bands, k·p interpolation between the k-points, spin-polarised): 3.0 min on 16 vCPUs (Intel Xeon).", "r²SCAN+U single point with independent-particle optics (16 atoms, 180 k-points, 1 k-point for the optics, 45 empty bands, spin-polarised): 99 s on 16 vCPUs (Intel Xeon).", "Together these used 90 vCPU-minutes."]}}